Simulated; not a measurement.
{"material": "amorphous SiO₂/largely crystalline HfO₂ with an oxide layer of 50% Al and 50% La", "family": "dipole layers between amorphous silica and largely crystalline hafnia", "design": {"dopant": "Al", "codopant": "La", "share": 50}, "added_cations_1e14_per_cm2": {"Al": 3.63, "La": 3.63}, "method": "Learned potentials made this structure. NEP89 quenched the two films, and PET-MAD relaxed them, and then, with every mass set to 25 u, melted the middle of the stack at 5000 K, held it at 3200 K for 4.5 ps, cooled it to 1400 K in 9 ps and then to 100 K, and relaxed it. r²SCAN at 500 eV (PAW, Γ point, dipole correction) then relaxed it for up to 12 steps, towards 0.12 eV/Å. Atoms tagged 0 stayed where the potentials put them, and those tagged 2 moved as one body. The undoped stacks' and crystalline oxides' values were calculated beforehand in the DFT code, with the same PAW files. A threshold shift is the vacuum step of a blank, which is the same stack with a layer of HfO₂, less this stack's.", "check_against_measurements": "This method missed its check: for six elements, differences between mean shifts were 0.32 V off, where 0.25 was allowed and predicting no change gives 0.44. That supports a large change's direction, and not its size. The other quantities are unchecked. Measured with Al alone, in other stacks: +40 mV for each 10¹⁴/cm² (Suarez-Segovia et al., IEEE Electron Device Letters), and +0.12 V for 0.56 nm of its oxide (Zheng et al., IEEE Transactions on Electron Devices, 2022).", "limits": "There is no silicon channel, gate metal or fixed charge, and the layer was put at the interface by hand. The potentials have no explicit long-range electrostatics. PET-MAD's energies favour large dipoles more than r²SCAN's do, so it probably exaggerates differences between layers. The slab's free faces can set its gap. The melt's height is fixed by an assumed volume for each oxide, which the added thickness mostly repeats.", "note": "This is one small glass. Its step scatters from glass to glass by 0.6 to 1.2 V, depending on the layer, so only the mean of many is a prediction. A state's shares are as the DFT code divides it among the atoms, and another division would give other shares.", "zero_of_the_shifts": "The blank only adds HfO₂ to HfO₂, which should shift nothing, yet its vacuum step lies 0.26 ± 0.05 V from that of the stack with no layer, for an unknown cause. So the zero of these shifts is unsure by about that much, and those from the blank were mostly more negative than the measured ones.", "threshold_shift_of_all_cells_V": {"mean": -0.405, "standard_error": 0.08, "cells": 128, "mean_from_the_stack_with_no_layer": -0.14}, "r2SCAN": {"vacuum_step_hafnia_less_silica_eV": 0.059, "slab_gap_eV": 3.75, "highest_filled_state_shares": {"Si": 0.0, "O": 0.96, "Hf": 0.04, "Al": 0.0, "La": 0.0}, "lowest_empty_state_shares": {"Si": 0.11, "O": 0.49, "Hf": 0.18, "Al": 0.02, "La": 0.2}, "threshold_shift_V": -1.664, "largest_force_left_eV_per_angstrom": 0.099, "dopants": {"Al": {"effective_coordination_number": 4.5, "oxygen_bond_angstrom": 1.808, "share_of_its_oxygens_on_Si": 0.5, "share_of_its_oxygens_on_Hf": 0.62}, "La": {"effective_coordination_number": 5.14, "oxygen_bond_angstrom": 2.437, "share_of_its_oxygens_on_Si": 0.29, "share_of_its_oxygens_on_Hf": 0.79}}, "Si_O_Si_bridges": 39, "oxygens_on_one_Si": 18, "O_O_bonds": 0}, "structure_from_the_learned_potentials": {"cell_angstrom": [10.5, 10.5, 29.0], "elements": "Si Si O O Si O O Si O Si Si Si O O O O Si Si O O O O Si O O O O O Si O Si O O O O O Si O Si O Si O O O O O O O O O Si O Si Si Si Si O Si O O O O O Si Si O O O O O O Si O Hf O Hf O O O O O O O O O Hf O Hf Hf O O O O O O Hf Hf O Hf Hf O O O O O O Hf Hf O Hf Hf Hf O O Hf O Hf O O Hf O Hf O O Hf Hf O Hf O O O O O O Hf O O O O Hf O Hf O O O O O O Al O O La La Al Al La Al O La O O O O O", "tags": "01100001000110100010110101011010010101101011100000010111000111101101010122212111112121121221121211112112222111212221222222221211222111221122111111111111111111111111", "positions_angstrom": [[4.136, 7.156, 6.367], [6.002, 8.392, 11.404], [8.252, 3.352, 11.328], [8.192, 3.64, 8.685], [0.783, 10.255, 6.019], [3.46, 0.611, 9.051], [5.888, 6.121, 8.585], [2.966, 2.042, 12.003], [10.328, 5.417, 7.964], [1.398, 2.364, 6.512], [1.23, 7.497, 5.938], [5.278, 8.97, 17.072], [7.461, 8.393, 10.654], [1.045, 3.868, 6.088], [3.321, 3.15, 10.834], [9.166, 0.664, 8.884], [3.33, 0.616, 7.443], [4.938, 7.411, 8.982], [1.261, 10.455, 17.459], [4.761, 0.127, 6.904], [5.165, 3.74, 14.825], [6.695, 6.278, 15.058], [5.347, 4.935, 7.563], [2.477, 0.516, 11.501], [4.253, 4.158, 8.473], [4.929, 7.446, 10.596], [7.31, 9.97, 7.12], [1.194, 6.682, 10.076], [8.593, 7.25, 10.661], [4.71, 5.647, 6.248], [7.622, 4.202, 10.12], [0.608, 2.029, 7.893], [0.932, 1.259, 5.383], [0.94, 10.466, 9.56], [3.703, 7.352, 7.926], [5.998, 4.229, 10.36], [5.804, 9.42, 7.188], [5.469, 1.842, 10.393], [2.59, 6.158, 13.738], [8.168, 1.87, 6.738], [0.092, 1.312, 9.227], [9.794, 10.191, 6.615], [6.305, 7.663, 12.791], [5.478, 9.943, 11.56], [2.713, 6.658, 12.17], [0.265, 6.257, 5.495], [1.03, 7.616, 7.567], [5.348, 8.243, 6.12], [2.071, 10.156, 7.037], [5.714, 8.797, 8.692], [7.937, 3.423, 7.112], [0.248, 2.407, 10.372], [8.584, 0.428, 7.362], [2.452, 10.286, 10.032], [4.72, 3.309, 9.946], [1.907, 7.648, 11.188], [6.418, 3.913, 6.935], [10.377, 4.962, 6.401], [2.784, 7.264, 5.51], [2.75, 8.736, 10.294], [0.989, 8.611, 12.198], [8.018, 5.728, 10.507], [10.438, 1.398, 14.864], [0.256, 6.779, 8.732], [5.649, 1.046, 11.857], [3.426, 4.664, 16.569], [2.973, 2.084, 6.814], [9.464, 7.545, 9.331], [0.846, 8.879, 5.168], [2.422, 4.498, 13.799], [8.918, 4.305, 6.157], [6.28, 3.258, 15.941], [3.516, 0.41, 23.768], [10.136, 7.408, 22.305], [6.002, 2.159, 22.005], [10.286, 10.1, 16.116], [6.0, 5.658, 22.012], [4.575, 7.45, 20.175], [9.968, 9.262, 14.168], [9.772, 3.893, 20.155], [3.254, 2.042, 17.845], [9.236, 10.432, 17.901], [0.751, 9.157, 22.012], [5.088, 7.4, 17.378], [0.749, 5.659, 22.018], [2.792, 0.594, 16.523], [1.668, 2.167, 12.981], [2.223, 2.159, 23.397], [0.854, 0.062, 13.175], [8.765, 3.907, 23.773], [8.726, 2.164, 21.809], [9.292, 7.132, 12.137], [6.384, 9.598, 18.103], [3.478, 2.166, 21.813], [2.047, 8.61, 19.302], [10.136, 3.908, 22.302], [3.805, 2.487, 19.737], [1.252, 6.845, 14.319], [1.744, 3.722, 17.457], [9.729, 2.054, 19.431], [6.001, 9.158, 22.009], [4.526, 0.531, 20.14], [2.321, 3.841, 19.469], [3.477, 9.156, 21.816], [3.514, 3.908, 23.771], [8.723, 5.657, 21.816], [2.222, 5.657, 23.401], [3.866, 9.165, 19.712], [6.022, 1.773, 16.503], [0.121, 9.084, 19.052], [2.222, 9.157, 23.4], [7.387, 0.684, 17.513], [8.765, 0.411, 23.763], [8.763, 7.408, 23.775], [7.471, 9.157, 23.397], [10.3, 7.466, 20.098], [10.139, 0.409, 22.296], [6.324, 3.907, 23.822], [3.474, 5.657, 21.815], [7.473, 2.159, 23.393], [3.513, 7.407, 23.77], [4.889, 0.409, 22.298], [6.326, 0.41, 23.823], [1.074, 3.907, 23.829], [10.182, 6.115, 16.52], [7.471, 5.657, 23.4], [1.172, 5.668, 17.834], [5.076, 5.887, 16.129], [1.076, 0.409, 23.823], [1.073, 7.41, 23.832], [6.323, 7.409, 23.825], [7.852, 2.21, 18.738], [5.581, 9.34, 15.563], [10.417, 0.296, 20.175], [4.885, 3.908, 22.297], [8.725, 9.154, 21.814], [5.159, 3.788, 20.116], [9.254, 6.701, 14.669], [0.751, 2.16, 22.009], [4.886, 7.406, 22.299], [3.906, 9.72, 17.571], [8.481, 1.623, 14.088], [8.739, 5.644, 17.678], [0.288, 2.45, 17.888], [9.65, 0.966, 12.439], [7.668, 3.235, 15.026], [10.31, 8.226, 16.993], [2.33, 2.475, 15.516], [0.802, 3.093, 14.471], [9.82, 3.421, 13.361], [8.213, 0.262, 15.585], [7.912, 5.22, 13.456], [7.379, 8.466, 14.543], [3.44, 3.775, 15.051], [10.385, 7.616, 13.513], [7.661, 4.777, 19.402], [9.787, 2.62, 11.759], [6.927, 1.219, 12.839], [2.023, 6.168, 19.886], [6.231, 4.391, 17.096], [0.42, 4.277, 15.785], [4.37, 1.672, 12.732], [1.87, 10.236, 14.873], [3.915, 6.466, 14.581]]}, "structure_after_r2SCAN": {"cell_angstrom": [10.5, 10.5, 29.0], "elements": "Si Si O O Si O O Si O Si Si Si O O O O Si Si O O O O Si O O O O O Si O Si O O O O O Si O Si O Si O O O O O O O O O Si O Si Si Si Si O Si O O O O O Si Si O O O O O O Si O Hf O Hf O O O O O O O O O Hf O Hf Hf O O O O O O Hf Hf O Hf Hf O O O O O O Hf Hf O Hf Hf Hf O O Hf O Hf O O Hf O Hf O O Hf Hf O Hf O O O O O O Hf O O O O Hf O Hf O O O O O O Al O O La La Al Al La Al O La O O O O O", "tags": "01100001000110100010110101011010010101101011100000010111000111101101010122212111112121121221121211112112222111212221222222221211222111221122111111111111111111111111", "positions_angstrom": [[4.136, 7.156, 6.367], [6.018, 8.439, 11.364], [8.249, 3.406, 11.311], [8.192, 3.64, 8.685], [0.783, 10.255, 6.019], [3.46, 0.611, 9.051], [5.888, 6.121, 8.585], [2.966, 2.095, 11.982], [10.328, 5.417, 7.964], [1.398, 2.364, 6.512], [1.23, 7.497, 5.938], [5.227, 9.12, 17.034], [7.457, 8.438, 10.576], [1.045, 3.868, 6.088], [3.33, 3.2, 10.818], [9.166, 0.664, 8.884], [3.33, 0.616, 7.443], [4.938, 7.411, 8.982], [1.182, 10.688, 17.382], [4.761, 0.127, 6.904], [5.105, 3.834, 14.74], [6.665, 6.34, 14.972], [5.347, 4.935, 7.563], [2.471, 0.565, 11.489], [4.253, 4.158, 8.473], [4.944, 7.455, 10.593], [7.31, 9.97, 7.12], [1.183, 6.696, 10.069], [8.586, 7.294, 10.601], [4.71, 5.647, 6.248], [7.612, 4.239, 10.104], [0.608, 2.029, 7.893], [0.932, 1.259, 5.383], [0.93, 10.497, 9.572], [3.703, 7.352, 7.926], [5.993, 4.257, 10.356], [5.804, 9.42, 7.188], [5.465, 1.868, 10.336], [2.554, 6.271, 13.698], [8.168, 1.87, 6.738], [0.08, 1.336, 9.234], [9.794, 10.191, 6.615], [6.383, 7.746, 12.748], [5.451, 9.973, 11.49], [2.71, 6.734, 12.128], [0.265, 6.257, 5.495], [1.03, 7.616, 7.567], [5.348, 8.243, 6.12], [2.071, 10.156, 7.037], [5.714, 8.797, 8.692], [7.937, 3.423, 7.112], [0.246, 2.469, 10.335], [8.584, 0.428, 7.362], [2.444, 10.314, 10.037], [4.722, 3.333, 9.935], [1.883, 7.704, 11.159], [6.418, 3.913, 6.935], [10.377, 4.962, 6.401], [2.784, 7.264, 5.51], [2.749, 8.762, 10.256], [0.969, 8.688, 12.136], [7.998, 5.775, 10.456], [10.408, 1.526, 14.789], [0.256, 6.779, 8.732], [5.641, 1.069, 11.802], [3.392, 4.806, 16.506], [2.973, 2.084, 6.814], [9.456, 7.568, 9.266], [0.846, 8.879, 5.168], [2.372, 4.622, 13.752], [8.918, 4.305, 6.157], [6.229, 3.358, 15.846], [3.449, 0.726, 23.662], [10.069, 7.724, 22.198], [5.935, 2.474, 21.898], [10.231, 10.238, 16.062], [5.933, 5.974, 21.905], [4.513, 7.747, 20.066], [9.94, 9.387, 14.09], [9.675, 4.209, 20.039], [3.174, 2.22, 17.782], [9.138, 10.505, 17.82], [0.684, 9.472, 21.906], [5.132, 7.531, 17.277], [0.681, 5.975, 21.911], [2.745, 0.759, 16.462], [1.663, 2.268, 12.926], [2.156, 2.475, 23.29], [0.844, 0.169, 13.136], [8.697, 4.223, 23.667], [8.658, 2.48, 21.702], [9.32, 7.185, 12.046], [6.244, 9.784, 18.139], [3.411, 2.481, 21.706], [1.993, 8.892, 19.246], [10.068, 4.224, 22.195], [3.78, 2.77, 19.64], [1.218, 6.973, 14.258], [1.677, 3.904, 17.398], [9.624, 2.354, 19.376], [5.934, 9.473, 21.903], [4.479, 0.833, 20.039], [2.263, 4.08, 19.387], [3.409, 9.472, 21.709], [3.447, 4.224, 23.664], [8.655, 5.973, 21.71], [2.155, 5.973, 23.295], [3.818, 9.462, 19.629], [5.971, 1.878, 16.409], [0.072, 9.366, 19.018], [2.155, 9.472, 23.293], [7.316, 0.813, 17.472], [8.698, 0.727, 23.657], [8.696, 7.724, 23.668], [7.404, 9.472, 23.291], [10.241, 7.727, 20.007], [10.072, 0.724, 22.19], [6.256, 4.223, 23.716], [3.406, 5.973, 21.708], [7.406, 2.475, 23.287], [3.446, 7.723, 23.663], [4.822, 0.725, 22.192], [6.258, 0.726, 23.716], [1.006, 4.222, 23.722], [10.164, 6.306, 16.443], [7.404, 5.973, 23.293], [1.137, 5.862, 17.739], [5.055, 6.0, 16.062], [1.009, 0.725, 23.716], [1.006, 7.726, 23.726], [6.256, 7.724, 23.719], [7.775, 2.36, 18.637], [5.606, 9.532, 15.552], [10.344, 0.599, 20.077], [4.818, 4.224, 22.191], [8.658, 9.47, 21.708], [5.121, 4.1, 19.994], [9.217, 6.845, 14.581], [0.684, 2.476, 21.903], [4.819, 7.722, 22.192], [3.808, 9.821, 17.46], [8.452, 1.726, 14.028], [8.666, 5.916, 17.558], [0.192, 2.663, 17.821], [9.642, 1.075, 12.388], [7.613, 3.34, 14.921], [10.318, 8.388, 16.891], [2.265, 2.628, 15.454], [0.766, 3.23, 14.426], [9.832, 3.56, 13.293], [8.177, 0.402, 15.523], [7.902, 5.327, 13.381], [7.366, 8.56, 14.568], [3.392, 3.91, 15.001], [10.357, 7.74, 13.438], [7.567, 5.107, 19.334], [9.804, 2.717, 11.728], [6.923, 1.242, 12.764], [1.958, 6.446, 19.783], [6.194, 4.494, 16.997], [0.368, 4.443, 15.71], [4.373, 1.695, 12.681], [1.868, 10.381, 14.803], [3.88, 6.593, 14.529]]}, "run_times": ["melt and quench of 2 cells with the learned potential PET-MAD, 64 runs (164 atoms): 2,289 to 4,539 s each on 4 vCPUs (AMD EPYC, Intel Xeon).", "r²SCAN relaxation, 128 runs (164 atoms): 127 to 995 s each on 16 vCPUs (AMD EPYC, Intel Xeon).", "HSE06 single point, 4 runs (164 atoms): 463 to 758 s each on 16 vCPUs (AMD EPYC)."]}